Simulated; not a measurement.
{"formula": "Zr2NiRh5", "space_group": "Pbam", "property": "relaxed structure and formation energy", "method": {"name": "r²SCAN", "program": "dft", "known_error": "On alloys and other crystals with few anions or none in our tests, it missed measured formation enthalpies by 0.05 eV per atom and volumes by 1.5% on average. Its competing phases and elements may have used any of our builds. Put on one zero, their energies agreed within 0.13 meV per atom in nine of ten, but about one magnetic run in fifty ended in another state."}, "notes": ["A learned potential took the relaxation's first steps, and DFT finished it. No distortion of lower symmetry was looked for, except any that an order of spins or orbitals brings, so the crystal may be unstable against one.", "The hull is built from a list of measured and predicted phases of these elements, in the same method. Most of those were relaxed by a learned potential and then loosely by DFT, which in a few left the potential's cell as it was.", "In our tests the cohesive energies of 22 transition metals missed by 0.4 eV per atom on average, and a compound carries its elements' errors in proportion.", "The states at the Fermi level are averaged over about 0.1 eV.", "A label such as Rh1 counts that element's sites, in the structure's order.", "The formation energy is relative to ω-Zr (lower in r²SCAN than its usual form), ferromagnetic fcc Ni and fcc Rh.", "Our list of phases has no other structure of this formula, so none was compared."], "values": {"formation_energy_eV_per_atom": -0.687, "energy_above_hull_meV_per_atom": 6, "cohesive_energy_eV_per_atom": 6.09, "band_gap_eV": 0.0, "states_at_fermi_level_per_eV_per_atom": 0.8, "unenhanced_sommerfeld_coefficient_mJ_per_K2_per_mol_of_atoms": 1.88, "density_g_per_cm3": 10.58, "volume_Å3_per_atom": 14.82, "magnetic_order": "none", "dimensions_of_bonding": 3, "is_polar": false, "nearest_neighbours_Å": {"Ni–Rh": 2.71, "Zr–Rh": 2.72}, "neighbours": {"Zr": "10 Rh at 2.72 to 2.78 Å and 2 Ni at 2.78 Å [cuboctahedron]", "Ni": "8 Rh (4 at 2.71, 2 at 2.73 and 2 at 2.75 Å) and 4 Zr at 2.78 Å [cuboctahedron]", "Rh1": "4 Zr at 2.75 Å, 2 Ni at 2.75 Å and 6 Rh (2 at 2.76 and 4 at 2.78 Å) [cuboctahedron]", "Rh2": "2 Ni at 2.71 Å, 4 Zr (2 at 2.72, 1 at 2.77 and 1 at 2.78 Å) and 6 Rh (2 at 2.76, 2 at 2.78 and 2 at 2.79 Å) [cuboctahedron]", "Rh3": "1 Ni at 2.73 Å, 4 Zr (2 at 2.74 and 2 at 2.77 Å) and 7 Rh (2 at 2.75, 3 at 2.76 and 2 at 2.79 Å) [cuboctahedron]"}, "shortest_distances_of_other_pairs_Å": {"Zr–Zr": 3.84, "Ni–Ni": 3.92}, "lowest_mixture_of_other_formulas": [{"formula": "ZrRh3", "space_group": "Pm-3m", "share_of_atoms": 0.5, "formation_energy_eV_per_atom": -0.74, "structure_is_from": "the Materials Project"}, {"formula": "ZrNiRh2", "space_group": "P4/mmm", "share_of_atoms": 0.5, "formation_energy_eV_per_atom": -0.646, "structure_is_by_analogy": true}], "energy_above_that_mixture_meV_per_atom": 6}, "structure": {"cell": {"a": 5.502, "b": 10.99, "c": 3.922}, "sites": [["Zr", "4g", 0.243, 0.3745, 0], ["Ni", "2b", 0, 0, 0.5], ["Rh", "2d", 0, 0.5, 0.5], ["Rh", "4g", 0.2379, 0.1221, 0], ["Rh", "4h", 0.0096, 0.7512, 0.5]], "relaxed_in": "r²SCAN", "before_relaxation": {"source": "a guess, made by putting other elements into another crystal's structure, and relaxing or resizing it with learned potentials", "space_group": "Pbam", "cell": {"a": 5.515, "b": 11.009, "c": 3.925}, "sites": [["Zr", "4g", 0.2355, 0.3729, 0], ["Ni", "2b", 0, 0, 0.5], ["Rh", "2d", 0, 0.5, 0.5], ["Rh", "4g", 0.2311, 0.1205, 0], ["Rh", "4h", 0.018, 0.7519, 0.5]]}}, "notes_on_the_results": {"notes": ["The relaxed crystal is itself among the listed phases, one built by analogy with a form of Zr₂Rh₅Al.", "No lower state came from starting with parallel or opposed spins."]}, "run_times": {"relaxation_and_ground_state": ["The learned potential PET-OMat, first guess at the structure, which DFT may not use (16 atoms): 15 s on 4 vCPUs (AMD EPYC).", "r²SCAN single point, 5 runs (16 atoms): from 15 s (160 k-points, light settings) to 31 s (32 k-points, spin-polarised) on 4 vCPUs, summing to 1.7 min.", "r²SCAN single point, 18 runs: from 10 s (16 atoms, 140 k-points, spin-polarised, light settings) to 61 s (32 atoms, 84 k-points, spin-polarised, light settings) on 16 vCPUs, summing to 7.6 min.", "r²SCAN relaxation (16 atoms, 180 k-points, 4 steps): 12 s on 16 vCPUs (Intel Xeon).", "r²SCAN single point with band energies (16 atoms, 180 k-points, bands at 179 k-points): 22 s on 16 vCPUs (AMD EPYC).", "Together these used 2.3 vCPU-hours."]}}